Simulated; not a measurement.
{"formula": "Fe2TiSi", "space_group": "Fm-3m", "property": "surface energy and band edges", "of": {"face": "(1 1 0)", "termination": "Fe2TiSi, with Fe2TiSi at 2.00 Å beneath it as cut"}, "method": {"name": "r²SCAN on a slab, with HSE06 for the band edges that are marked so", "program": "dft", "known_error": "In our tests on ten faces, ionisation energies were on average 0.4 eV off in HSE06 and 0.8 in r²SCAN, and up to 1.1 and 1.7 too low (MgO), and seven faces' affinities 0.3 and 0.4 eV off on average, and up to 0.9 and 1.2; the surface energy is untested."}, "notes": ["The slab has no spin, so any moment that Fe would take up at the face is left out.", "The band edges given are the crystal's own.", "The surface stress is rough: in our test on one face of a metal, it went from 0.8 to 1.9 N/m with the mesh and the thickness.", "The cut breaks 17.8 Fe–Fe (2.82 Å), 17.8 Fe–Si (2.44 Å), 17.8 Fe–Ti (2.44 Å) and 17.8 Ti–Si (2.82 Å) bonds per nm², for the two new faces together.", "The slab is bare and stoichiometric. A learned potential (PET-OMat) chose its cut and starting positions, from which r²SCAN relaxed it, with its middle held. A reconstruction may have been missed.", "The remaining notes are on the crystal's structure and ground state.", "In an intermetallic compound, boride, carbide or silicide of a transition metal, the gap in r²SCAN can be too wide as well as too narrow."], "caution": "Some of these results are doubtful; see the notes after them.", "structure": {"cell": {"a": 5.644}, "sites": [["Fe", "8c", 0.25, 0.25, 0.25], ["Ti", "4a", 0, 0, 0], ["Si", "4b", 0.5, 0.5, 0.5]], "relaxed_in": "r²SCAN", "starting_structure": "a calculated one from the Materials Cloud three-dimensional crystals database, as copied in the data set Massive Atomic Diversity", "slab": {"atoms": 40, "thickness_A": 20.0, "surface_cell": {"a": 3.99, "b": 5.64, "gamma": 90.0}}}, "values": {"surface_energy_J_per_m2": 3.03, "ionisation_energy_eV": 4.44, "electron_affinity_eV": 3.65, "ionisation_energy_hse06_eV": 4.67, "electron_affinity_hse06_eV": 2.74, "work_function_eV": 4.42, "gap_at_face_eV": 0.0, "tensile_surface_stress_averaged_over_directions_N_per_m": 3.6, "outer_atoms_move_out_from_slab_middle_A": {"Fe": -0.09, "Ti": 0.08, "Si": -0.02}}, "ground_state": {"method": "r²SCAN", "program": "dft", "energy_above_hull_meV_per_atom": 0, "magnetic_order": "none"}, "notes_on_the_results": {"notes": ["The face has states of its own at the Fermi level. Moments or a larger reconstruction could open a gap and lower the energy.", "HSE06 was run on a mesh that is coarse for a slab with no gap, so its band edges are less sure."]}, "run_times": {"this_property": ["The learned potential PET-OMat, first guess at the structure, which DFT may not use (4 atoms): 11 s on 4 vCPUs (AMD EPYC).", "The learned potential PET-OMat, screening and relaxations of candidate slabs, 3 runs (at most 128 atoms): from 30 s (1 face) to 79 s (7 faces) on 16 vCPUs (AMD EPYC), summing to 2.4 min.", "r²SCAN relaxation in a fixed cell, 9 runs (cell with vacuum): from 17 s (20 atoms, 36 k-points, 7 steps) to 47 s (40 atoms, 70 k-points, 2 steps) on 16 vCPUs (AMD EPYC), summing to 4.1 min.", "r²SCAN single point, 8 runs (cell with vacuum): from 18 s (20 atoms, 196 k-points) to 75 s (40 atoms, 140 k-points) on 16 vCPUs (AMD EPYC), summing to 5.6 min.", "r²SCAN single point, 10 runs: from 9 s (4 atoms, 704 k-points) to 60 s (24 atoms, 36 k-points, cell with vacuum) on 4 vCPUs, summing to 5.8 min.", "HSE06 single point with band energies (4 atoms, 7×7×7 k-mesh, bands at 1 k-point): 16 s on 16 vCPUs (AMD EPYC).", "r²SCAN single point with band energies, 2 runs (4 atoms, bands at 1 k-point): 4 s (7×7×7 k-mesh) and 4 s (432 k-points) on 4 vCPUs (AMD EPYC).", "HSE06 single point, 3 runs (cell with vacuum): from 4.5 min (20 atoms, 36 k-points) to 17 min (24 atoms, 36 k-points) on 16 vCPUs (AMD EPYC), summing to 32 min.", "Together these used 12 vCPU-hours.", "These runs were for 3 cuts of its faces together."]}}